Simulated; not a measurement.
{"formula": "Ga3AlP4", "space_group": "P-43m", "property": "a dopant's or impurity's charge states, levels and formation energy", "of": {"defect": "Cr on Al's site"}, "series": ["Guests on Al's site in Ga3AlP4 (P-43m)", "Cr on Al's site in different crystals"], "results": {"r²SCAN": {"method": {"name": "r²SCAN supercell at one k-point, searched from several starting structures in PBEsol, corrected for its size, and set against HSE06's band edges, with the energies of the states that are stable or nearly so from a larger supercell of 96 atoms", "program": "VASP 6.6.1 for the supercells and the alignment of the band edges, and our DFT code for the host's permittivities, gap in HSE06 and competing phases, with our own scripts for the search, the relaxations and the size correction", "known_error": "As it's run here, against 45 measured levels of 3d metals on a site (19 in Si or Ge), this method was 0.21 eV off on average, or 17% of the gap (101% at worst), and mostly too high, where guessing mid-gap is 24% off. Any that it didn't find in the gap (8) count as at its edge. That missed our pass mark, since it often mistook the change from one guest to another. As it's run here, 30 levels of 3d metals were 0.19 eV from measured ones on average, or 22% of their mean depth, and mostly too high. Any that it didn't find in the gap (1) count as at its edge. The tests of the method as it's run here weren't blind: the calculation, and our rules for which values count, were refined after results on those cases had been seen, though nothing was fitted to them. With earlier builds and no larger supercell, a blind test passed our mark on 28 levels of Ti to Cu, nearly all in tetrahedral semiconductors, whose depths were 0.18 eV from measured ones on average (21% of the mean depth), though both in gaps of over 3.5 eV were 0.8 eV too high. Formation energies were checked only for 8 interstitial 3d metals in Si, and were 0.43 eV (16%) from measured ones on average, and mostly too low.", "formation_energies": "They are VASP's, all lowered by 0.01 eV, which is our DFT code's difference from it on single points at a charge of 0, each with its own elements. That is because VASP's PAW files here are lighter."}, "values": {"host_band_gap_in_HSE06_eV": 2.29, "stable_charges": [1, 0, -1, -2], "transition_levels": [{"charges": "+1/0", "above_valence_band_eV": 0.61, "below_conduction_band_eV": 1.67}, {"charges": "0/-1", "above_valence_band_eV": 1.37, "below_conduction_band_eV": 0.91}, {"charges": "-1/-2", "above_valence_band_eV": 1.99, "below_conduction_band_eV": 0.29}], "formation_energy_with_fermi_level_at_valence_band_top_eV": {"+2": 1.85, "+1": 0.95, "0": 1.57, "-1": 2.94, "-2": 4.93}, "formation_energy_with_fermi_level_in_mid_gap_eV": 1.57, "growth_for_these_energies": {"favours_the_defect": "most", "chemical_potentials_from_elements_at_0_K_eV": {"Cr": -0.19, "Al": -0.53}, "in_equilibrium_with": ["solid CrP from the Materials Project", "solid AlP from the Materials Project"]}, "unpaired_electrons": {"+1": 2, "0": 3, "-1": 4, "-2": 5}}, "bader_charges": {"method": "Bader's partition of r²SCAN's density in our DFT code, on VASP's structures and spins, in units of e. They are usually much smaller than formal charges.", "by_the_cell's_charge": {"+1": {"guest": 1.13, "atom_that_it_replaces": 2.21, "nearest_neighbours": [{"element": "P", "count": 4, "mean_charge": -0.9, "in_the_perfect_crystal": -1.24}]}, "0": {"guest": 1.12, "atom_that_it_replaces": 2.21, "nearest_neighbours": [{"element": "P", "count": 4, "mean_charge": -0.97, "in_the_perfect_crystal": -1.24}]}, "−1": {"guest": 1.02, "atom_that_it_replaces": 2.21, "nearest_neighbours": [{"element": "P", "count": 4, "mean_charge": -1.01, "in_the_perfect_crystal": -1.24}]}, "−2": {"guest": 0.85, "atom_that_it_replaces": 2.21, "nearest_neighbours": [{"element": "P", "count": 4, "mean_charge": -1.03, "in_the_perfect_crystal": -1.24}]}}}, "second_code": {"method": "Our DFT code repeated the stable states in r²SCAN as single points on VASP's structures and spins, with its own PAW files and its own energies of the elements. It then searched each for a lower electronic state, with the spin free and the atoms held. The structures, the band edges, any change in a larger supercell and any hydrogen-like estimate are taken from the first calculation, so those aren't checked.", "levels_above_valence_band": {"(+1/0)": {"VASP_eV": 0.61, "dft_eV": 0.63, "difference_as_percent_of_the_gap": 0.6}, "(0/−1)": {"VASP_eV": 1.37, "dft_eV": 1.38, "difference_as_percent_of_the_gap": 0.4}, "(−1/−2)": {"VASP_eV": 1.99, "dft_eV": 2.0, "difference_as_percent_of_the_gap": 0.5}}, "formation_energy_from_the_elements_in_mid_gap": {"VASP_eV": 1.92, "dft_eV": 1.91, "difference_as_percent": -0.6}, "search_by_charge": {"+1": "It found no state more than 0.05 eV lower.", "0": "It found no state more than 0.05 eV lower.", "−1": "It found no state more than 0.05 eV lower.", "−2": "It found no state more than 0.05 eV lower."}}}, "HSE06": {"method": {"name": "HSE06 supercell at one k-point, with the atoms relaxed from where r²SCAN left them after a search in PBEsol, and corrected for its size, with r²SCAN's changes of energy in a larger supercell of 96 atoms", "program": "Our DFT code, after the semilocal runs in VASP 6.6.1, with our own scripts for the search, the relaxations and the size correction", "known_error": "As it's run here, against 45 measured levels of 3d metals on a site (19 in Si or Ge), this method was 0.18 eV off on average, or 16% of the gap (101% at worst), where guessing mid-gap is 24% off. Any that it didn't find in the gap (7) count as at its edge. That missed our pass mark, since it often mistook the change from one guest to another. As it's run here, 30 levels of 3d metals were 0.18 eV from measured ones on average, or 21% of their mean depth. Any that it didn't find in the gap (5) count as at its edge. The tests of the method as it's run here weren't blind: the calculation, and our rules for which values count, were refined after results on those cases had been seen, though nothing was fitted to them."}, "values": {"host_band_gap_eV": 2.29, "stable_charges": [1, 0, -1, -2], "transition_levels": [{"charges": "+1/0", "above_valence_band_eV": 0.33, "below_conduction_band_eV": 1.96}, {"charges": "0/-1", "above_valence_band_eV": 1.13, "below_conduction_band_eV": 1.15}, {"charges": "-1/-2", "above_valence_band_eV": 2.09, "below_conduction_band_eV": 0.2}], "capture_of_a_carrier": {"charge_before": 0, "captures": "electron", "zero_phonon_line_eV": 1.15, "relaxation_energy_eV": 0.2, "mean_phonon_energy_meV": 33, "huang_rhys_factor": 6.0, "classical_barrier_to_nonradiative_capture_eV": 1.13, "emission_peak_if_radiative_eV": 0.95, "emission_width_at_300_K_eV": 0.26}}}, "DD-RSH-CAM": {"method": {"name": "DD-RSH-CAM supercell at one k-point, with the atoms relaxed from where r²SCAN left them after a search in PBEsol, and corrected for its size, with r²SCAN's changes of energy in a larger supercell of 96 atoms", "program": "Our DFT code, after the semilocal runs in VASP 6.6.1, with our own scripts for the search, the relaxations and the size correction", "known_error": "As it's run here, against 42 measured levels of 3d metals on a site (19 in Si or Ge), this method was 0.23 eV off on average, or 19% of the gap (89% at worst), where guessing mid-gap is 24% off. Any that it didn't find in the gap (7) count as at its edge. That missed our pass mark, since it often mistook the change from one guest to another. It gave no value for 3 more. As it's run here, 27 levels of 3d metals were 0.44 eV from measured ones on average, or 51% of their mean depth. We count that as a miss. Any that it didn't find in the gap (7) count as at its edge. It gave no value for 3 more, which may be the harder ones. The tests of the method as it's run here weren't blind: the calculation, and our rules for which values count, were refined after results on those cases had been seen, though nothing was fitted to them."}, "values": {"host_band_gap_eV": 2.38, "stable_charges": [1, 0, -1], "transition_levels": [{"charges": "+1/0", "above_valence_band_eV": 0.13, "below_conduction_band_eV": 2.25}, {"charges": "0/-1", "above_valence_band_eV": 0.98, "below_conduction_band_eV": 1.4}], "capture_of_a_carrier": {"charge_before": 0, "captures": "electron", "zero_phonon_line_eV": 1.4, "relaxation_energy_eV": 0.23, "mean_phonon_energy_meV": 35, "huang_rhys_factor": 6.6, "classical_barrier_to_nonradiative_capture_eV": 1.5, "emission_peak_if_radiative_eV": 1.17, "emission_width_at_300_K_eV": 0.27}}}}, "formation_energy_from_the_elements_in_mid_gap": {"about": "The guest comes from its element at 0 K, and any atom that it replaces returns to its own, so no compound limits their chemical potentials. The Fermi level is in the middle of HSE06's gap, and each method has its own lowest charge there. The elements have r²SCAN's structures and magnetic orders in each method, but for weak moments and moves worth under 0.05 eV, and any change that r²SCAN found in a larger supercell is added in each. Unless it's noted otherwise, the r²SCAN and rev-vdW-DF2 values are VASP's, shifted by our DFT code's difference from it on single points in r²SCAN. The HSE06 value comes from the same code and supercells as its levels, with no dispersion forces. The rev-vdW-DF2 value comes from single points in VASP on r²SCAN's structures and spins, at each charge within 0.5 eV of the lowest in r²SCAN. HSE06's and rev-vdW-DF2's formation energies haven't been checked against measurements. The charge in mid-gap is 0 in r²SCAN, −1 in HSE06, 0 in rev-vdW-DF2. HSE06's value rests on elemental Cr, and a hybrid is poorly suited to a magnetic metal.", "r²SCAN": {"program": "VASP, shifted towards our DFT code", "charge": 0, "energy_eV": 1.91}, "HSE06": {"program": "our DFT code", "charge": -1, "energy_eV": 1.88, "by_charge_with_fermi_level_at_valence_band_top_eV": {"+1": 1.56, "0": 1.89, "−1": 3.02, "−2": 5.11}}, "rev-vdW-DF2": {"program": "VASP, shifted towards our DFT code", "charge": 0, "energy_eV": 2.17}, "agreement": {"on_the_sign": "they agree", "spread_eV": 0.29, "spread_as_percent_of_the_mean_size": 15}}, "explaining_quantities": {"about": "These are for the first supercell, and the charges that came out stable, except those whose energy is only an estimate. Each functional relaxes from the last one's structure, and stops once it's predicted to gain under 8 meV more (16 in r²SCAN, after its first step), so distances may be a few hundredths of an Å off its own minimum, or still the last one's. One k-point can split bonds that should be equal, by as much as 6% for a soft centre in a narrow gap, and so a splitting of that size doesn't show a real distortion. A guest's move off its site may be false too. Orbitals are Kohn–Sham ones at the supercell's one k-point, which misses the band edges, and count from that functional's own valence-band top with no correction for the cell's charge, so they aren't transition levels. The nearest atoms needn't all be bonded.", "host_band_edges_on_r²SCAN's_structure_with_the_mean_potentials_aligned": {"r²SCAN": {"valence_band_top_eV": 0.0, "conduction_band_bottom_eV": 1.89}, "HSE06": {"valence_band_top_eV": -0.26, "conduction_band_bottom_eV": 2.03}}, "host_static_permittivity_in_r²SCAN_principal_values": [10.9, 10.9, 10.9], "r²SCAN": {"moments_and_shares": "within VASP's atomic spheres", "nearest_atoms_of_the_replaced_atom_Å": {"P": [2.36, 2.36, 2.36, 2.36]}, "by_charge": {"+1": {"nearest_atoms_Å": {"P": [2.32, 2.32, 2.32, 2.32]}, "guest_off_its_site_Å": 0.01, "largest_move_of_a_host_atom_Å": 0.05, "the_cell's_moment_μB": 2, "moment_on_the_guest_μB": 2.27, "highest_filled_orbital": {"eV": -0.65, "percent_on_the_guest": 8}, "lowest_empty_orbital": {"eV": 0.61, "percent_on_the_guest": 57}}, "0": {"nearest_atoms_Å": {"P": [2.35, 2.35, 2.36, 2.36]}, "guest_off_its_site_Å": 0.1, "largest_move_of_a_host_atom_Å": 0.1, "the_cell's_moment_μB": 3, "moment_on_the_guest_μB": 2.72, "highest_filled_orbital": {"eV": 0.34, "percent_on_the_guest": 52}, "lowest_empty_orbital": {"eV": 0.98, "percent_on_the_guest": 62}}, "-1": {"nearest_atoms_Å": {"P": [2.38, 2.38, 2.38, 2.38]}, "guest_off_its_site_Å": 0.0, "largest_move_of_a_host_atom_Å": 0.09, "the_cell's_moment_μB": 4, "moment_on_the_guest_μB": 3.12, "highest_filled_orbital": {"eV": 0.85, "percent_on_the_guest": 63}, "lowest_empty_orbital": {"eV": 1.37, "percent_on_the_guest": 67}}, "-2": {"nearest_atoms_Å": {"P": [2.39, 2.39, 2.39, 2.39]}, "guest_off_its_site_Å": 0.01, "largest_move_of_a_host_atom_Å": 0.06, "the_cell's_moment_μB": 5, "moment_on_the_guest_μB": 3.39, "highest_filled_orbital": {"eV": 1.38, "percent_on_the_guest": 69}, "lowest_empty_orbital": {"eV": 2.21, "percent_on_the_guest": 4}}}}, "HSE06": {"moments_and_shares": "Hirshfeld's and Voronoi's, in our DFT code", "nearest_atoms_of_the_replaced_atom_Å": {"P": [2.36, 2.36, 2.36, 2.36]}, "by_charge": {"+1": {"nearest_atoms_Å": {"P": [2.33, 2.33, 2.33, 2.33]}, "guest_off_its_site_Å": 0.01, "largest_move_of_a_host_atom_Å": 0.05, "the_cell's_moment_μB": 2, "moment_on_the_guest_μB": 2.71, "highest_filled_orbital": {"eV": -0.71, "percent_on_the_guest": 2}, "lowest_empty_orbital": {"eV": 0.95, "percent_on_the_guest": 39}}, "0": {"nearest_atoms_Å": {"P": [2.36, 2.36, 2.37, 2.37]}, "guest_off_its_site_Å": 0.12, "largest_move_of_a_host_atom_Å": 0.11, "the_cell's_moment_μB": 3, "moment_on_the_guest_μB": 3.08, "highest_filled_orbital": {"eV": -0.03, "percent_on_the_guest": 25}, "lowest_empty_orbital": {"eV": 1.45, "percent_on_the_guest": 48}}, "-1": {"nearest_atoms_Å": {"P": [2.4, 2.4, 2.4, 2.4]}, "guest_off_its_site_Å": 0.0, "largest_move_of_a_host_atom_Å": 0.09, "the_cell's_moment_μB": 4, "moment_on_the_guest_μB": 3.56, "highest_filled_orbital": {"eV": 0.44, "percent_on_the_guest": 37}, "lowest_empty_orbital": {"eV": 2.13, "percent_on_the_guest": 52}}, "-2": {"nearest_atoms_Å": {"P": [2.4, 2.4, 2.4, 2.4]}, "guest_off_its_site_Å": 0.0, "largest_move_of_a_host_atom_Å": 0.07, "the_cell's_moment_μB": 5, "moment_on_the_guest_μB": 4.0, "highest_filled_orbital": {"eV": 1.22, "percent_on_the_guest": 51}, "lowest_empty_orbital": {"eV": 2.65, "percent_on_the_guest": 2}}}}, "DD-RSH-CAM": {"moments_and_shares": "Hirshfeld's and Voronoi's, in our DFT code", "nearest_atoms_of_the_replaced_atom_Å": {"P": [2.35, 2.35, 2.35, 2.35]}, "by_charge": {"+1": {"nearest_atoms_Å": {"P": [2.35, 2.35, 2.35, 2.36]}, "guest_off_its_site_Å": 0.02, "largest_move_of_a_host_atom_Å": 0.04, "the_cell's_moment_μB": 2, "moment_on_the_guest_μB": 3.14, "highest_filled_orbital": {"eV": -0.7, "percent_on_the_guest": 1}, "lowest_empty_orbital": {"eV": 0.97, "percent_on_the_guest": 33}}, "0": {"nearest_atoms_Å": {"P": [2.38, 2.38, 2.39, 2.39]}, "guest_off_its_site_Å": 0.14, "largest_move_of_a_host_atom_Å": 0.15, "the_cell's_moment_μB": 3, "moment_on_the_guest_μB": 3.23, "highest_filled_orbital": {"eV": -0.25, "percent_on_the_guest": 13}, "lowest_empty_orbital": {"eV": 1.66, "percent_on_the_guest": 46}}, "-1": {"nearest_atoms_Å": {"P": [2.43, 2.43, 2.43, 2.43]}, "guest_off_its_site_Å": 0.0, "largest_move_of_a_host_atom_Å": 0.11, "the_cell's_moment_μB": 4, "moment_on_the_guest_μB": 3.67, "highest_filled_orbital": {"eV": 0.15, "percent_on_the_guest": 23}, "lowest_empty_orbital": {"eV": 2.69, "percent_on_the_guest": 31}}}}}, "structure": {"host": {"relaxed_in": "r²SCAN", "relaxed_by": "our DFT code", "cell": {"a": 5.459}, "sites": [["Ga", "3c", 0, 0.5, 0.5], ["Al", "1a", 0, 0, 0], ["P", "4e", 0.25, 0.25, 0.25]], "starting_structure": "an ordered model of a disordered alloy, made by putting other elements into a structure from the Materials Project or the Crystallography Open Database and relaxing it with the learned potential PET-OMat"}, "defect_in_r²SCAN": {"supercell_vectors_Å": [[-5.459, -5.459, 5.459], [-5.459, 5.459, 5.459], [-5.459, 0.0, -10.919]], "the_16_nearest_atoms_from_the_guest_by_charge_Å": {"+1": [["P", 1.35, 1.34, 1.33], ["P", -1.33, 1.34, -1.35], ["P", 1.34, -1.34, -1.34], ["P", -1.34, -1.35, 1.33], ["Ga", -0.02, 2.73, 2.73], ["Ga", 0.05, -2.74, 2.72], ["Ga", -2.73, 0.02, 2.73], ["Ga", -2.74, 2.73, 0.02], ["Ga", -2.72, -2.74, -0.04], ["Ga", -0.04, -2.74, -2.73], ["Ga", 2.73, -2.74, 0.03], ["Ga", 2.74, -0.04, 2.73], ["Ga", 0.03, 2.73, -2.75], ["Ga", -2.73, -0.04, -2.74], ["Ga", 2.75, 2.73, -0.04], ["Ga", 2.74, 0.02, -2.74]], "0": [["P", -1.43, -1.21, 1.41], ["P", 1.44, -1.22, -1.4], ["P", -1.35, 1.43, -1.3], ["P", 1.34, 1.43, 1.32], ["Ga", -0.01, -2.6, -2.71], ["Ga", 0.0, -2.59, 2.72], ["Ga", -2.75, -2.61, 0.02], ["Ga", 2.75, -2.61, -0.01], ["Ga", -2.74, 0.1, -2.7], ["Ga", 2.73, 0.09, 2.72], ["Ga", 0.0, 2.81, -2.7], ["Ga", 0.0, 2.81, 2.71], ["Ga", 2.73, 2.82, 0.0], ["Ga", 2.78, 0.11, -2.77], ["Ga", -2.73, 2.82, 0.02], ["Ga", -2.78, 0.12, 2.78]], "-1": [["P", -1.4, -1.32, 1.4], ["P", 1.4, -1.32, -1.4], ["P", 1.41, 1.31, 1.41], ["P", -1.41, 1.31, -1.41], ["Ga", 2.72, 2.68, 0.02], ["Ga", -2.71, 2.68, -0.03], ["Ga", 0.02, 2.68, 2.71], ["Ga", -0.02, 2.68, -2.72], ["Ga", -2.72, -2.69, 0.02], ["Ga", 2.72, -2.7, -0.03], ["Ga", -0.02, -2.7, 2.72], ["Ga", 0.02, -2.7, -2.73], ["Ga", -2.77, -0.03, 2.76], ["Ga", 2.77, 0.0, 2.77], ["Ga", -2.76, 0.0, -2.77], ["Ga", 2.77, -0.03, -2.77]], "-2": [["P", -1.37, -1.4, 1.37], ["P", 1.38, 1.37, 1.38], ["P", -1.38, 1.37, -1.39], ["P", 1.37, -1.4, -1.37], ["Ga", 0.03, 2.71, 2.71], ["Ga", -2.71, -0.06, 2.7], ["Ga", -2.71, 2.71, -0.04], ["Ga", -0.03, 2.71, -2.72], ["Ga", 2.71, 2.71, 0.03], ["Ga", 2.72, -0.06, -2.71], ["Ga", 2.72, 0.03, 2.72], ["Ga", -2.72, 0.03, -2.73], ["Ga", 2.72, -2.75, -0.05], ["Ga", -2.72, -2.75, 0.04], ["Ga", -0.05, -2.74, 2.73], ["Ga", 0.05, -2.74, -2.73]]}}}, "notes": {"on all the methods": ["Charges from +3 to −3 were calculated, in a supercell of 48 atoms whose images lie 9.5 Å apart. There, at one mean-value k-point, away from Γ, VASP relaxed 59 defect structures with PBEsol, and then, with r²SCAN, the best at each charge that the defect held. A relaxation stops, often at its first step in the second functional, once it is predicted to gain under 4 meV more in the first or 8 meV in the second (16 after its first step), and that gain is counted. One that runs out of steps may have up to 50 meV left. The size correction (after Kumagai and Oba) uses a static permittivity of 10.9. Of the structures in PBEsol, 24 began from random distortions, at charges of +1, 0, −1 and −2. Where PBEsol left other forms near the best there, the lowest few were relaxed in r²SCAN too. That stage found no clearly lower state that is counted.", "Only the nearest neighbours are listed, so longer bonds may be left out.", "Every value leaves out spin–orbit coupling, which in r²SCAN narrows the host's gap by 0.02 eV (1%).", "The host was relaxed with its symmetry kept. On a coarser k-mesh that both codes took, VASP's gap with the supercell's PAW files differs from our DFT code's in HSE06 by +0.000 eV (+0.0%), and in DD-RSH-CAM by +0.007 eV (+0.3%).", "DD-RSH-CAM's share of exact exchange comes from the electronic permittivity in r²SCAN, and wasn't made self-consistent. Fitted to the screening in the random-phase approximation on r²SCAN's bands, its inverse range is 1.25 Å⁻¹.", "The search can still miss a lower structure. In 91 settled defects of a random sample, twelve further random starting structures at each charge that they held lowered the least energy at some Fermi level by over 0.1 eV in 11, in r²SCAN's first supercell. The median of those falls was 0.4 eV (17% of the gap), and the largest 1.9 eV. Counting unstable charges too, 27 of 424 states fell by over 0.1 eV. This record's values include no such further random structures.", "To scale any error here, 0.1 eV is 4.4% of this crystal's gap in HSE06. The tests and other runs of ours that the methods' notes cite mostly used earlier builds of the programs."], "on r²SCAN": ["Aligned by the mean electrostatic potential, HSE06's valence-band top lies 0.26 eV below r²SCAN's, and its conduction-band bottom 0.14 eV above r²SCAN's, whose gap is 1.89 eV with the supercell's settings. Unless it is said below, a deep level stays put while those edges move, so its depth changes by that edge's shift.", "With r²SCAN, VASP also relaxed the states that are stable or nearly so in a larger supercell, of 96 atoms whose images lie 13.4 Å apart, and corrected them likewise. That changed their energies by −0.16 eV at +1, −0.10 eV at 0, −0.01 eV at −1 and −0.01 eV at −2. The results include those changes, while the structures and the relaxation that follows a capture are the first cell's. Any other charge takes the change of the nearest one that was repeated. Counting from the valence-band top, the first cell alone gave (+1/0) at 0.55 eV; (0/−1) at 1.28 eV; (−1/−2) at 1.99 eV.", "At a charge of +1, with two unpaired electrons and 82% of the atoms' spin on one Cr, it has 4 P at 2.32 Å, where Al had 4 P at 2.36 Å. At a charge of 0, with three unpaired electrons and 86% of the atoms' spin on one Cr, it has 4 P at 2.36 Å, where Al had 4 P at 2.36 Å. At a charge of −1, with four unpaired electrons and 89% of the atoms' spin on one Cr, it has 4 P at 2.38 Å, where Al had 4 P at 2.36 Å. At a charge of −2, with five unpaired electrons and 86% of the atoms' spin on one Cr, it has 4 P at 2.39 Å, where Al had 4 P at 2.36 Å.", "These energies put the crystal 3 meV per atom above its competing phases of other formulas, which is within the functional's error, so it is taken as level with them, which narrows the chemical potentials' range or fixes them.", "Of that relaxation, 0.04 eV is the correction for the cell's size, mostly for the ions' polarisation beyond it. The motion and its forces are only those within the cell. By the forces that set off that motion, the phonons' mean energy is 29 meV, and so the Huang–Rhys factor is 6.3. That makes the band 0.17 eV wide at half its height in the cold, and 0.24 eV at 300 K. The two states' parabolas cross 1.9 eV up, which is the classical barrier to capture without light. Any error in HSE06's gap passes into these energies. Stiff modes rule the phonons' mean energy, so the Huang–Rhys factor is a lower bound. This isn't the light of a transition within Cr's own d or f shells, which wasn't calculated. In our tests of an earlier version of this method in GaN, emission peaks were 0.15 to 0.9 eV too low, or 4 to 26% of its gap.", "Where Cr has a partly filled d or f shell, its levels are less sure, since r²SCAN misplaces such a shell. That near the conduction-band bottom, and at so high a charge, (−1/−2) may not lie in the gap at all, given the error of the correction for the cell's size.", "With the Fermi level at the valence-band top, the formation energy is 3.00 eV at a charge of +3. By these runs that charge is never stable, and in a larger cell the defect may not keep it.", "At a charge of +2, where it isn't stable, the last carriers may be the band's own, which only so small a cell holds near the defect.", "The chemical potentials rest on energies at 0 K in r²SCAN, by our DFT code, of the elements, the host and any competing phases, each relaxed within its symmetry and searched for lower magnetic states in small cells. Those phases were picked from lists of known and predicted crystals by earlier calculations and learned potentials' estimates, so one may have been missed. Unmeasured cells that seem to be only the host with a little of the guest weren't counted.", "The formation energy depends only on the difference between the two chemical potentials, and other pairs may give the same."], "on HSE06": ["Our DFT code then relaxed the perfect cell and six of the defect's structures in HSE06, on the same lattice. The perfect cell's atoms hardly moved. The valence-band top and the gap of 2.29 eV are HSE06's by our DFT code for the crystal's own cell, whose atoms were relaxed likewise, but on a k-mesh and with its symmetry kept. That hardly changed the gap.", "At each structure's end our DFT code searched for a lower electronic state, with the net spin free. The atoms were held in that search, so it can miss a state that is lower only once they have moved. At a charge of +3 it found a state 0.36 eV lower, with a net moment of 0.0 μB, which isn't counted, since a carrier is in a band or a wide orbital there, which gains too much by exchange with itself in so small a cell.", "With r²SCAN, VASP also relaxed the states that are stable or nearly so in a larger supercell, of 96 atoms whose images lie 13.4 Å apart, and corrected them likewise. That changed their energies by −0.16 eV at +1, −0.10 eV at 0, −0.01 eV at −1 and −0.01 eV at −2. HSE06 wasn't run in that cell, and its energies at those charges are given the same changes. Any other charge takes the change of the nearest one that was repeated.", "As the Fermi level rises through the gap, the defect's charge goes from +1 to 0, then −1, then −2. (+1/0) lies 0.33 eV above the valence-band top and 1.96 eV below the conduction-band bottom. (0/−1) lies 1.13 eV above the valence-band top and 1.15 eV below the conduction-band bottom. (−1/−2) lies 2.09 eV above the valence-band top and 0.20 eV below the conduction-band bottom.", "At a charge of +1, with two unpaired electrons and 79% of the atoms' spin on one Cr, it has 4 P at 2.33 Å, where Al had 4 P at 2.36 Å. At a charge of 0, with three unpaired electrons and 91% of the atoms' spin on one Cr, it has 4 P at 2.37 Å, where Al had 4 P at 2.36 Å. At a charge of −1, with four unpaired electrons and 89% of the atoms' spin on one Cr, it has 4 P at 2.40 Å, where Al had 4 P at 2.36 Å. At a charge of −2, with five unpaired electrons and 80% of the atoms' spin on one Cr, it has 4 P at 2.40 Å, where Al had 4 P at 2.36 Å.", "In HSE06 some of the charge is in a band at a charge of +2, so that state is left out.", "The defect's own relaxation in HSE06 gained 0.04 eV at +3, 0.01 eV at +1, 0.01 eV at 0, 0.01 eV at −1 and 0.01 eV at −2.", "At a charge of 0 the defect can capture an electron from the conduction-band bottom, which frees 1.15 eV. The atoms then move, by 2.1 amu^½ Å in mass-weighted distance, and give 0.20 eV to phonons, so the emission peaks at 0.95 eV. Of that relaxation, 0.05 eV is the correction for the cell's size, mostly for the ions' polarisation beyond it. The motion and its forces are only those within the cell. By the forces that set off that motion, the phonons' mean energy is 33 meV, and so the Huang–Rhys factor is 6.0. That makes the band 0.19 eV wide at half its height in the cold, and 0.26 eV at 300 K. The two states' parabolas cross 1.1 eV up, which is the classical barrier to capture without light. Any error in HSE06's gap passes into these energies. Stiff modes rule the phonons' mean energy, so the Huang–Rhys factor is a lower bound. This isn't the light of a transition within Cr's own d or f shells, which wasn't calculated. This hybrid's light, as it's calculated here, wasn't checked against measurement.", "Where Cr has a partly filled d or f shell, its levels are less sure, since its starting structures and spins come from semilocal functionals, and a hybrid too can misplace such a shell. That near the conduction-band bottom, and at so high a charge, (−1/−2) may not lie in the gap at all, given the error of the correction for the cell's size."], "on DD-RSH-CAM": ["Our DFT code then relaxed the perfect cell and six of the defect's structures in DD-RSH-CAM, on the same lattice. The perfect cell's atoms moved by up to 0.01 Å, which gained 0.01 eV, and the defect's structures were given the same moves beforehand. The valence-band top and the gap of 2.38 eV are DD-RSH-CAM's by our DFT code for the crystal's own cell, whose atoms were relaxed likewise, but on a k-mesh and with its symmetry kept. That widened the gap by 0.01 eV. DD-RSH-CAM's share of exact exchange falls from 100% at short range to 11% at long range, which is the inverse of the crystal's electronic permittivity, and is half way between at 0.4 Å.", "At each structure's end our DFT code searched for a lower electronic state, with the net spin free. The atoms were held in that search, so it can miss a state that is lower only once they have moved. At a charge of +3 it found a state 1.33 eV lower, with a net moment of 0.0 μB, which isn't counted, since a carrier is in a band or a wide orbital there, which gains too much by exchange with itself in so small a cell.", "With r²SCAN, VASP also relaxed the states that are stable or nearly so in a larger supercell, of 96 atoms whose images lie 13.4 Å apart, and corrected them likewise. That changed their energies by −0.16 eV at +1, −0.10 eV at 0, −0.01 eV at −1 and −0.01 eV at −2. DD-RSH-CAM wasn't run in that cell, and its energies at those charges are given the same changes. Any other charge takes the change of the nearest one that was repeated.", "As the Fermi level rises through the gap, the defect's charge goes from +1 to 0, then −1. (+1/0) lies 0.13 eV above the valence-band top and 2.25 eV below the conduction-band bottom. (0/−1) lies 0.98 eV above the valence-band top and 1.40 eV below the conduction-band bottom.", "That puts (+1/0) 1.67 eV, (0/−1) 0.91 eV and (−1/−2) 0.29 eV below HSE06's conduction-band bottom.", "At a charge of +1, with two unpaired electrons and 73% of the atoms' spin on one Cr, it has 4 P at 2.35 Å, where Al had 4 P at 2.35 Å. At a charge of 0, with three unpaired electrons and 89% of the atoms' spin on one Cr, it has 4 P at 2.39 Å, where Al had 4 P at 2.35 Å. At a charge of −1, with four unpaired electrons and 92% of the atoms' spin on one Cr, it has 4 P at 2.43 Å, where Al had 4 P at 2.35 Å.", "In DD-RSH-CAM some of the charge is in a band at a charge of +2, so that state is left out.", "The defect's own relaxation in DD-RSH-CAM gained 0.04 eV at +3, 0.05 eV at +1, 0.04 eV at 0, 0.07 eV at −1 and 0.04 eV at −2.", "At a charge of 0 the defect can capture an electron from the conduction-band bottom, which frees 1.40 eV. The atoms then move, by 2.3 amu^½ Å in mass-weighted distance, and give 0.23 eV to phonons, so the emission peaks at 1.17 eV. Of that relaxation, 0.05 eV is the correction for the cell's size, mostly for the ions' polarisation beyond it. The motion and its forces are only those within the cell. By the forces that set off that motion, the phonons' mean energy is 35 meV, and so the Huang–Rhys factor is 6.6. That makes the band 0.21 eV wide at half its height in the cold, and 0.27 eV at 300 K. The two states' parabolas cross 1.5 eV up, which is the classical barrier to capture without light. Any error in DD-RSH-CAM's gap passes into these energies. Stiff modes rule the phonons' mean energy, so the Huang–Rhys factor is a lower bound. This isn't the light of a transition within Cr's own d or f shells, which wasn't calculated. This hybrid's light, as it's calculated here, wasn't checked against measurement.", "Where Cr has a partly filled d or f shell, its levels are less sure, since its starting structures and spins come from semilocal functionals, and a hybrid too can misplace such a shell."]}, "run_times": ["HSE06 single point, with a search for lower states, in our DFT code, 2 runs (48 atoms): 264 to 562 s each on 8 vCPUs (Intel Xeon).", "HSE06 relaxation, with a search for lower states, in our DFT code, 7 runs (48 atoms): 112 to 1,672 s each on 8 vCPUs (Intel Xeon).", "HSE06 band edges of the host in our DFT code, 2 runs (8 atoms): 19 to 21 s each on 16 vCPUs (Intel Xeon).", "HSE06 relaxation of the host's own cell in our DFT code (8 atoms): 9 s on 8 vCPUs (AMD EPYC).", "DD-RSH-CAM single point, with a search for lower states, in our DFT code, 2 runs (48 atoms): 128 to 646 s each on 8 vCPUs (AMD EPYC).", "DD-RSH-CAM relaxation, with a search for lower states, in our DFT code, 7 runs (48 atoms): 82 to 2,331 s each on 8 vCPUs (AMD EPYC, Intel Xeon).", "DD-RSH-CAM band edges of the host in our DFT code, 2 runs (8 atoms): 19 to 20 s each on 16 vCPUs (Intel Xeon).", "DD-RSH-CAM relaxation of the host's own cell in our DFT code (8 atoms): 35 s on 8 vCPUs (Intel Xeon).", "HSE06 single point of a reference in our DFT code, 2 runs (1 to 2 atoms): 7 to 29 s each on 8 vCPUs (AMD EPYC).", "r²SCAN single point, with a search for lower states, in our DFT code, 5 runs (48 atoms): 41 to 208 s each on 8 vCPUs (AMD EPYC, Intel Xeon).", "r²SCAN single point of a reference in our DFT code, 2 runs (1 to 2 atoms): 4 to 8 s each on 8 vCPUs (AMD EPYC)."]}